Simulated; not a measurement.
{"formula": "V9Cu", "space_group": "Cmmm", "property": "electric field gradients and quadrupole couplings", "method": {"name": "r²SCAN", "program": "dft", "known_error": "In our tests on 74 crystals, 83 quadrupole couplings of various elements lay typically 10% from the measured ones, and within 25% four times in five, though small ones can be far off."}, "notes": ["The gradients are for atoms at rest. Vzz is the tensor's principal value of largest size. A coupling is the size of eQVzz/h, for the isotope's tabulated quadrupole moment Q (Stone, IAEA, INDC(NDS)-0833, 2021). A site's number counts its element's sites in the structure's order."], "caution": "Some of these results are doubtful; see the notes after them.", "values": {"sites": {"V1": {"Vzz_1e21_V_per_m2": -1.68, "asymmetry": 0.96, "isotope": "51V", "quadrupole_coupling_size_MHz": 2.11, "highest_NQR_line_MHz": 0.408}, "V2": {"Vzz_1e21_V_per_m2": 1.55, "asymmetry": 0.81, "isotope": "51V", "quadrupole_coupling_size_MHz": 1.95, "highest_NQR_line_MHz": 0.388}, "V3": {"Vzz_1e21_V_per_m2": 2.12, "asymmetry": 0.66, "isotope": "51V", "quadrupole_coupling_size_MHz": 2.67, "highest_NQR_line_MHz": 0.545}, "V4": {"Vzz_1e21_V_per_m2": -1.71, "asymmetry": 0.94, "isotope": "51V", "quadrupole_coupling_size_MHz": 2.15, "highest_NQR_line_MHz": 0.416}, "V5": {"Vzz_1e21_V_per_m2": 1.41, "asymmetry": 0.6, "isotope": "51V", "quadrupole_coupling_size_MHz": 1.78, "highest_NQR_line_MHz": 0.366}, "Cu": {"Vzz_1e21_V_per_m2": 2.77, "asymmetry": 0.93, "Vzz_axis": "along a", "isotope": "63Cu", "quadrupole_coupling_size_MHz": 14.8, "highest_NQR_line_MHz": 8.38}}}, "structure": {"cell": {"a": 3.037, "b": 3.97, "c": 21.676}, "sites": [["V", "2a", 0, 0, 0], ["V", "4k", 0, 0, 0.2034], ["V", "4k", 0, 0, 0.4025], ["V", "4l", 0, 0.5, 0.1012], ["V", "4l", 0, 0.5, 0.3044], ["Cu", "2c", 0.5, 0, 0.5]], "relaxed_in": "r²SCAN", "starting_structure": "a guess, made by putting other elements into another crystal's structure, and relaxing or resizing it with learned potentials"}, "ground_state": {"method": "r²SCAN", "program": "dft", "energy_above_hull_meV_per_atom": 8, "magnetic_order": "none"}, "notes_on_the_results": {"notes": ["By Löwdin's projections, Cu's d orbitals hold 9.68 electrons, and dxy + dx²−y² − (dxz + dyz)/2 − dz² is −0.02, with z along the axis of Vzz. These counts move charge from anions to cations, so they compare only between sites with like neighbours, and to about 0.03 electron. A positive imbalance makes Vzz more positive, but uneven p orbitals, which aren't counted, often outweigh it.", "At V1, V2, V3, V4 and V5, a coarser mesh of k-points may change the gradient by up to a quarter, or by 0.04 × 10²¹ V/m² where it is small.", "Where the asymmetry is near 1, Vzz's sign and axis say little."]}, "run_times": {"this_property": ["r²SCAN single point with electric field gradients, 2 runs (10 atoms): 19 s (1,875 k-points) and 35 s (2,916 k-points) on 16 vCPUs (AMD EPYC).", "r²SCAN single point (10 atoms, 800 k-points): 67 s on 4 vCPUs (AMD EPYC).", "Together these used 19 vCPU-minutes."]}}